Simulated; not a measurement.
{"formula": "InBi", "space_group": "P6_3/m", "property": "relaxed structure and formation energy", "method": {"name": "r²SCAN+rVV10", "program": "dft"}, "notes": ["The hull is built from a list of measured and predicted phases of these elements, in the same method. Most of those were relaxed by a learned potential and then loosely by DFT, which in a few left the potential's cell as it was.", "Without spin–orbit coupling, which lowers free atoms of Tl, Pb, Bi and Po, the cohesive energy is too high.", "The states at the Fermi level are averaged over about 0.1 eV.", "The formation energy is relative to fcc In and rhombohedral Bi."], "caution": "Some of these results are doubtful; see the notes after them.", "values": {"formation_energy_eV_per_atom": 0.094, "energy_above_hull_meV_per_atom": 133, "cohesive_energy_eV_per_atom": 2.5, "band_gap_eV": 0.0, "states_at_fermi_level_per_eV_per_atom": 0.52, "unenhanced_sommerfeld_coefficient_mJ_per_K2_per_mol_of_atoms": 1.23, "density_g_per_cm3": 8.54, "volume_Å3_per_atom": 31.46, "magnetic_order": "none", "formation_energy_with_spin_orbit_eV_per_atom": 0.088, "band_gap_with_spin_orbit_eV": 0.0, "states_at_fermi_level_with_spin_orbit_per_eV_per_atom": 0.59, "dimensions_of_bonding": 3, "is_polar": false, "nearest_neighbours_Å": {"In–In": 3.08, "In–Bi": 3.12}, "neighbours": {"In": "6 In (4 at 3.08 and 2 at 3.66 Å) and 3 Bi (1 at 3.12 and 2 at 3.37 Å)", "Bi": "3 In (1 at 3.12 and 2 at 3.37 Å) and 4 Bi (2 at 3.14 and 2 at 3.51 Å)"}, "lowest_mixture_of_other_formulas": [{"formula": "Bi", "share_of_atoms": 0.5}, {"formula": "In", "share_of_atoms": 0.5}], "energy_above_that_mixture_meV_per_atom": 94}, "measured": ["Measured on InBi (P4/nmm): volume 29.88 Å³/atom (diffraction)."], "structure": {"cell": {"a": 9.851, "c": 4.492}, "sites": [["In", "6h", 0.1291, 0.2476, 0.25], ["Bi", "6h", 0.4912, 0.3846, 0.25]], "relaxed_in": "r²SCAN+rVV10", "before_relaxation": {"source": "a calculated one from the Alexandria database", "space_group": "P6_3/m", "cell": {"a": 9.532, "c": 5.005}, "sites": [["In", "6h", 0.0918, 0.2499, 0.25], ["Bi", "6h", 0.4963, 0.3894, 0.25]]}}, "notes_on_the_results": {"notes": ["DFT reaches this structure both by itself and after a learned potential has taken the relaxation's first steps. No distortion of lower symmetry was looked for, except any that an order of spins or orbitals brings, so the crystal may be unstable against one.", "The values with spin–orbit coupling rest on a further run, with no atom moved. All the others leave it out. The coupling's change in the states at the Fermi level is only rough, above all near a band's edge, since its tetrahedra aren't corrected for the bands' curvature.", "The crystal lies 133 meV per atom above another structure of this formula, one from the Materials Project in space group F-43m. That structure has a formation energy of −0.040 eV per atom and 37.9 Å³ per atom, and is listed with 2 atoms in its primitive cell. On its own mesh of k-points, that structure's gap is zero in r²SCAN+rVV10.", "Another structure of this formula, a measured one (COD 9008957) in space group P4/nmm, lies 120 meV per atom below the crystal.", "No moments survive from a start with parallel spins."], "on_the_method": {"known_error": "On compounds with a large volume per atom in our tests, it missed measured formation enthalpies by 0.06 eV per atom and volumes by 1.7% on average. Its competing phases and elements may have used any of our builds. Put on one zero, their energies agreed within 0.13 meV per atom in nine of ten, but about one magnetic run in fifty ended in another state."}}, "run_times": {"relaxation_and_ground_state": ["The learned potential PET-MAD, first guess at the structure, which DFT may not use (12 atoms): 14 s on 4 vCPUs (AMD EPYC).", "r²SCAN+rVV10 single point, 3 runs (12 atoms): from 8 s (128 k-points, light settings) to 9 s (45 k-points, spin-polarised) on 4 vCPUs (AMD EPYC), summing to 26 s.", "r²SCAN+rVV10 single point, 2 runs (12 atoms): 5 s (275 k-points) and 5 s (128 k-points, spin-polarised, light settings) on 16 vCPUs (AMD EPYC).", "r²SCAN+rVV10 relaxation, 4 runs (12 atoms): from 4 s (54 k-points, 2 steps) to 9 s (275 k-points, 6 steps) on 16 vCPUs (AMD EPYC), summing to 26 s.", "r²SCAN+rVV10 single point with band energies (12 atoms, 144 k-points, bands at 104 k-points): 12 s on 16 vCPUs (AMD EPYC).", "r²SCAN+rVV10 single point with density of states (12 atoms, 63 k-points, 504-point k-mesh for the density of states): 7 s on 16 vCPUs (AMD EPYC).", "r²SCAN+rVV10+SOC single point with density of states (12 atoms, 63 k-points, 504-point k-mesh for the density of states): 17 s on 16 vCPUs (AMD EPYC).", "Together these used 22 vCPU-minutes."]}}